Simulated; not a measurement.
{"formula": "SbSI", "space_group": "Pnma", "property": "relaxed structure and ground state", "method": {"name": "r²SCAN+D3", "program": "dft", "in_general": "The crystal is relaxed with density functional theory in a plane-wave PAW code, using r²SCAN+D3, with spin. That is r²SCAN, a meta-GGA functional, with the D3(BJ) correction for dispersion forces. DFT starts from a learned potential's guess (PET-MAD or PET-OMat) where that lies near the starting structure, and from the starting structure too where the guess goes far. A few collinear magnetic orders are tried wherever a moment survives, and the relaxation keeps the starting symmetry unless such an order lowers it. All this is at 0 K, for perfectly ordered crystals, without zero-point energy, spin–orbit coupling or a Hubbard U. D3 adds an attraction between pairs of atoms, whose strength goes by their elements and their numbers of neighbours. It is used with Becke–Johnson damping and without its three-body term. D4 has one, but its pair terms differ too, since they depend on charges and have other fitted numbers. In the binding between layers, chains or molecules, that difference outweighed the triples in about half of 38 crystals that we compared. For some elements the pairs' strength can change abruptly with the number of neighbours, which put steps of up to 75 meV per atom in the energies of their measured crystals as we scaled the cells. Such steps turned up with Cr, Mn, Fe, Co, Ni, Ge, Mo, Tc, Ru, Pd, In, Sn, W, Re, Tl and Pb, though seldom with some of them.", "caveats": ["Spin–orbit coupling, which is left out, may narrow this gap. In our tests on 207 iodides, pooled over methods from PBE and r²SCAN to hybrids and G₀W₀, it took 0.2 eV off the gap in the median, and up to 0.5."]}, "values": {"volume_Å3_per_atom": 30.21, "density_g_per_cm3": 5.14, "formation_energy_eV_per_atom": -0.375, "band_gap_eV": 1.92, "least_direct_gap_eV": 2.0, "magnetic_order": "none"}, "structure": {"cell": {"a": 8.66, "b": 4.085, "c": 10.248}, "sites": [["Sb", "4c", 0.1159, 0.25, 0.1242], ["S", "4c", 0.3462, 0.25, 0.4557], ["I", "4c", 0.0097, 0.25, 0.6736]], "relaxed_in": "r²SCAN+D3", "starting_structure": "a measured one from the Crystallography Open Database", "before_relaxation": {"space_group": "Pnma", "cell": {"a": 8.52, "b": 4.1, "c": 10.13}, "sites": [["Sb", "4c", 0.1189, 0.25, 0.1243], ["S", "4c", 0.3404, 0.25, 0.4502], ["I", "4c", 0.008, 0.25, 0.6724]]}}, "measured": ["Measured at an unlisted temperature: a = 8.520 Å, b = 4.100 Å and c = 10.130 Å (Kikuchi et al., Journal of the Physical Society of Japan 23, 337, 1967; COD 1537520). The relaxed volume is 2.5% larger. In the measured cell, the relaxed fractional coordinates put every atom within 0.08 Å of its measured place."], "notes_on_the_results": {"notes": ["Relaxed SbSI: space group Pnma, 12 atoms in the primitive cell, 30.21 Å³ per atom, 5.14 g/cm³", "Neighbours: Sb has 3 S (1 at 2.47 and 2 at 2.69 Å) and 2 I at 3.11 Å. S has 3 Sb (1 at 2.47 and 2 at 2.69 Å). I has 2 Sb at 3.11 Å (82° apart). The shortest Sb–Sb distance is 3.83 Å.", "The strongest bonds, judged by their lengths, form chains, and the shortest contact between those is S–I at 3.67 Å.", "Formation energy: −0.375 eV per atom, from rhombohedral Sb (space group R-3m), orthorhombic S₈ (space group Fddd) and solid I₂ (space group Cmce).", "Magnetism: no moments survive from a start with parallel spins.", "Band gap (r²SCAN+D3): 1.92 eV, indirect, from a point near k = (0.49, 0.16, 0) to a point near k = (0.33, 0, 0.44). The least direct gap is 2.00 eV, at a point near k = (0.25, 0, 0.38). Spin–orbit coupling, which is left out, may narrow this gap. In our tests on 207 iodides, pooled over methods from PBE and r²SCAN to hybrids and G₀W₀, it took 0.2 eV off the gap in the median, and up to 0.5. Here k is in the reciprocal axes of the conventional cell."]}, "run_times": {"this_calculation": ["r²SCAN+D3 single point (12 atoms, 36 k-points, spin-polarised): 54 s on 4 vCPUs (Intel Xeon).", "r²SCAN+D3 relaxation (12 atoms, 36 k-points, 10 steps): 96 s on 4 vCPUs (Intel Xeon).", "r²SCAN+D3 relaxation (12 atoms, 120 k-points, 4 steps): 1.7 min on 16 vCPUs (Intel Xeon).", "r²SCAN+D3 single point with band energies, 2 runs (12 atoms, 36 k-points): 8 s (bands at 68 k-points) and 16 s (bands at 61 k-points) on 16 vCPUs (Intel Xeon).", "r²SCAN+D3 single point with band energies, 4 runs (12 atoms, 36 k-points): from 14 s (bands at 7 k-points) to 21 s (bands at 37 k-points) on 4 vCPUs (Intel Xeon), summing to 70 s.", "s-dftd3, D3 dispersion energies at several volumes (12 atoms): 2 s on 4 vCPUs (AMD EPYC).", "Together these used 48 vCPU-minutes."]}}